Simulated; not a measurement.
{"series": "Ions by the loss of OH from MH3(OH), in the gas", "what_changes": "the central atom, M", "about": "These values are gathered from the members' own records, and the series may have further members that aren't given here. A pair of members is compared in the methods that have both. The methods disagree on it if two put it in opposite orders, each by more than any stated margin, and it's otherwise too close to tell if one is within that margin. Signs are counted likewise. A percentage is null where the mean size is within the margin. Agreement between methods doesn't show that they're right.", "quantities": [{"quantity": "the threshold at 0 K of dissociative attachment, with the electron on what is lost, in eV", "methods_and_checks": ["A threshold is the least energy that an electron has to bring for the parts at rest, with no barrier or resonance calculated, and a negative one means that the step gives out energy. Single points in PySCF, in a triple-zeta basis with diffuse functions (quadruple zeta for CCSD(T)), on ωB97X-D3(BJ) structures, with a shared spin–orbit shift and, unless the value is vertical, zero-point energy. A member may never have been made. Each ion has the lowest form that any start reached. Other isomers weren't searched for, and may lie lower. Thresholds of attachment aren't checked against measurements."], "members": [{"member": "e⁻ + SiH3(OH) → SiH3 + OH⁻", "ωB97M-V": 3.55, "PBE0-D3(BJ)": 3.43, "r²SCAN-D4": 3.37, "B2GP-PLYP-D3(BJ)": 3.46, "CCSD(T)": 3.46}, {"member": "e⁻ + GeH3(OH) → GeH3 + OH⁻", "ωB97M-V": 2.49, "PBE0-D3(BJ)": 2.51, "r²SCAN-D4": 2.45, "B2GP-PLYP-D3(BJ)": 2.51, "CCSD(T)": 2.5}, {"member": "e⁻ + SnH3(OH) → SnH3 + OH⁻", "ωB97M-V": 2.12, "PBE0-D3(BJ)": 2.12, "r²SCAN-D4": 2.08, "B2GP-PLYP-D3(BJ)": 2.1, "CCSD(T)": 2.11}], "agreement": {"margin": 0.05, "all methods": {"on_each_member's_sign": {"agree": 3, "disagree": 0}, "on_each_pair's_order": {"agree": 3, "disagree": 0}}, "PBE0-D3(BJ) against ωB97M-V": {"on_each_member's_sign": {"agree": 3, "disagree": 0}, "on_each_pair's_order": {"agree": 3, "disagree": 0}, "mean_difference": -0.0333, "mean_absolute_difference_as_percent_of_the_mean_size": 1.7, "mean_absolute_difference_in_changes_between_members_as_percent_of_their_mean_size": 9.8}, "r²SCAN-D4 against ωB97M-V": {"on_each_member's_sign": {"agree": 3, "disagree": 0}, "on_each_pair's_order": {"agree": 3, "disagree": 0}, "mean_difference": -0.0867, "mean_absolute_difference_as_percent_of_the_mean_size": 3.2, "mean_absolute_difference_in_changes_between_members_as_percent_of_their_mean_size": 9.8}, "B2GP-PLYP-D3(BJ) against ωB97M-V": {"on_each_member's_sign": {"agree": 3, "disagree": 0}, "on_each_pair's_order": {"agree": 3, "disagree": 0}, "mean_difference": -0.03, "mean_absolute_difference_as_percent_of_the_mean_size": 1.6, "mean_absolute_difference_in_changes_between_members_as_percent_of_their_mean_size": 7.7}, "CCSD(T) against ωB97M-V": {"on_each_member's_sign": {"agree": 3, "disagree": 0}, "on_each_pair's_order": {"agree": 3, "disagree": 0}, "mean_difference": -0.03, "mean_absolute_difference_as_percent_of_the_mean_size": 1.3, "mean_absolute_difference_in_changes_between_members_as_percent_of_their_mean_size": 7.0}}}, {"quantity": "the threshold at 0 K of dissociative ionisation, in eV", "methods_and_checks": ["A threshold is the least energy that an electron has to bring for the parts at rest, with no barrier or resonance calculated, and a negative one means that the step gives out energy. Single points in PySCF, in a triple-zeta basis with diffuse functions (quadruple zeta for CCSD(T)), on ωB97X-D3(BJ) structures, with a shared spin–orbit shift and, unless the value is vertical, zero-point energy. A member may never have been made. Each ion has the lowest form that any start reached. Other isomers weren't searched for, and may lie lower. The check that follows covers only the members that are marked as within it. On 16 measured thresholds of dissociative ionisation (of halomethanes, three hydrides and three carbonyls), ωB97M-V is off by a mean of 0.25 eV (2.1%), which passes the limit of 3% that was set beforehand, as do its trends."], "members": [{"member": "e⁻ + SiH3(OH) → SiH3⁺ + OH + 2 e⁻", "ωB97M-V": 13.23, "PBE0-D3(BJ)": 13.23, "r²SCAN-D4": 13.32, "B2GP-PLYP-D3(BJ)": 13.22, "CCSD(T)": 13.34}, {"member": "e⁻ + GeH3(OH) → GeH3⁺ + OH + 2 e⁻", "ωB97M-V": 12.09, "PBE0-D3(BJ)": 12.1, "r²SCAN-D4": 12.22, "B2GP-PLYP-D3(BJ)": 12.14, "CCSD(T)": 12.25}, {"member": "e⁻ + SnH3(OH) → SnH3⁺ + OH + 2 e⁻", "ωB97M-V": 11.38, "PBE0-D3(BJ)": 11.33, "r²SCAN-D4": 11.44, "B2GP-PLYP-D3(BJ)": 11.4, "CCSD(T)": 11.51}], "agreement": {"margin": 0.05, "all methods": {"on_each_member's_sign": {"agree": 3, "disagree": 0}, "on_each_pair's_order": {"agree": 3, "disagree": 0}}, "PBE0-D3(BJ) against ωB97M-V": {"on_each_member's_sign": {"agree": 3, "disagree": 0}, "on_each_pair's_order": {"agree": 3, "disagree": 0}, "mean_difference": -0.0133, "mean_absolute_difference_as_percent_of_the_mean_size": 0.2, "mean_absolute_difference_in_changes_between_members_as_percent_of_their_mean_size": 3.2}, "r²SCAN-D4 against ωB97M-V": {"on_each_member's_sign": {"agree": 3, "disagree": 0}, "on_each_pair's_order": {"agree": 3, "disagree": 0}, "mean_difference": 0.0933, "mean_absolute_difference_as_percent_of_the_mean_size": 0.8, "mean_absolute_difference_in_changes_between_members_as_percent_of_their_mean_size": 3.8}, "B2GP-PLYP-D3(BJ) against ωB97M-V": {"on_each_member's_sign": {"agree": 3, "disagree": 0}, "on_each_pair's_order": {"agree": 3, "disagree": 0}, "mean_difference": 0.02, "mean_absolute_difference_as_percent_of_the_mean_size": 0.2, "mean_absolute_difference_in_changes_between_members_as_percent_of_their_mean_size": 3.2}, "CCSD(T) against ωB97M-V": {"on_each_member's_sign": {"agree": 3, "disagree": 0}, "on_each_pair's_order": {"agree": 3, "disagree": 0}, "mean_difference": 0.133, "mean_absolute_difference_as_percent_of_the_mean_size": 1.1, "mean_absolute_difference_in_changes_between_members_as_percent_of_their_mean_size": 2.7}}}, {"quantity": "the threshold at 0 K of dissociative attachment, with the electron on what remains, in eV", "methods_and_checks": ["A threshold is the least energy that an electron has to bring for the parts at rest, with no barrier or resonance calculated, and a negative one means that the step gives out energy. Single points in PySCF, in a triple-zeta basis with diffuse functions (quadruple zeta for CCSD(T)), on ωB97X-D3(BJ) structures, with a shared spin–orbit shift and, unless the value is vertical, zero-point energy. A member may never have been made. Each ion has the lowest form that any start reached. Other isomers weren't searched for, and may lie lower. Thresholds of attachment aren't checked against measurements."], "members": [{"member": "e⁻ + SiH3(OH) → SiH3⁻ + OH", "ωB97M-V": 3.81, "PBE0-D3(BJ)": 3.69, "r²SCAN-D4": 3.71, "B2GP-PLYP-D3(BJ)": 3.96, "CCSD(T)": 3.87}, {"member": "e⁻ + GeH3(OH) → GeH3⁻ + OH", "ωB97M-V": 2.56, "PBE0-D3(BJ)": 2.51, "r²SCAN-D4": 2.48, "B2GP-PLYP-D3(BJ)": 2.72, "CCSD(T)": 2.66}, {"member": "e⁻ + SnH3(OH) → SnH3⁻ + OH", "ωB97M-V": 1.96, "PBE0-D3(BJ)": 1.87, "r²SCAN-D4": 1.85, "B2GP-PLYP-D3(BJ)": 2.02, "CCSD(T)": 2.0}], "agreement": {"margin": 0.05, "all methods": {"on_each_member's_sign": {"agree": 3, "disagree": 0}, "on_each_pair's_order": {"agree": 3, "disagree": 0}}, "PBE0-D3(BJ) against ωB97M-V": {"on_each_member's_sign": {"agree": 3, "disagree": 0}, "on_each_pair's_order": {"agree": 3, "disagree": 0}, "mean_difference": -0.0867, "mean_absolute_difference_as_percent_of_the_mean_size": 3.1, "mean_absolute_difference_in_changes_between_members_as_percent_of_their_mean_size": 3.8}, "r²SCAN-D4 against ωB97M-V": {"on_each_member's_sign": {"agree": 3, "disagree": 0}, "on_each_pair's_order": {"agree": 3, "disagree": 0}, "mean_difference": -0.0967, "mean_absolute_difference_as_percent_of_the_mean_size": 3.5, "mean_absolute_difference_in_changes_between_members_as_percent_of_their_mean_size": 1.6}, "B2GP-PLYP-D3(BJ) against ωB97M-V": {"on_each_member's_sign": {"agree": 3, "disagree": 0}, "on_each_pair's_order": {"agree": 3, "disagree": 0}, "mean_difference": 0.123, "mean_absolute_difference_as_percent_of_the_mean_size": 4.4, "mean_absolute_difference_in_changes_between_members_as_percent_of_their_mean_size": 5.4}, "CCSD(T) against ωB97M-V": {"on_each_member's_sign": {"agree": 3, "disagree": 0}, "on_each_pair's_order": {"agree": 3, "disagree": 0}, "mean_difference": 0.0667, "mean_absolute_difference_as_percent_of_the_mean_size": 2.4, "mean_absolute_difference_in_changes_between_members_as_percent_of_their_mean_size": 3.2}}}]}